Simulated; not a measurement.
{"formula": "Ba3In2P4", "space_group": "C2/c", "property": "surface energy and band edges", "of": {"face": "(0 0 1)", "terminations": ["half a plane of Ba, with In at 1.17 Å beneath it as cut", "half a plane of Ba, with In at 1.17 Å beneath it as cut"]}, "method": {"name": "r²SCAN+rVV10 on a slab, with HSE06 for the band edges that are marked so", "program": "dft", "known_error": "In our tests on ten faces, ionisation energies were on average 0.4 eV off in HSE06 and 0.8 in r²SCAN, and up to 1.1 and 1.7 too low (MgO), and seven faces' affinities 0.3 and 0.4 eV off on average, and up to 0.9 and 1.2; the surface energy is untested."}, "notes": ["The band edges are the crystal's own, and leave out the face's states in the gap, which either side may hold.", "The cut leaves half of one plane on each side, and a face that ends in a whole plane can have very different values.", "The cut breaks 9.2 Ba–P (3.16 to 3.69 Å) and 2.6 In–P (2.57 Å) bonds per nm², for the two new faces together.", "The slab's two sides end in the same planes, but their atoms may lie differently, so its energy and stress are their means, and any pair of numbers has one for each.", "The slab is bare and stoichiometric. A learned potential (PET-OMat) chose its cut and starting positions, from which r²SCAN+rVV10 relaxed it, with its middle held. A reconstruction may have been missed.", "The remaining notes are on the crystal's structure and ground state.", "The gap in r²SCAN+rVV10 is typically 20 to 30% too narrow, by our tests."], "caution": "Some of these results are doubtful; see the notes after them.", "values": {"mean_surface_energy_J_per_m2": 0.67, "ionisation_energy_eV": [3.52, 3.56], "electron_affinity_eV": [2.05, 2.09], "ionisation_energy_hse06_eV": [3.66, 3.69], "electron_affinity_hse06_eV": [1.84, 1.87], "filled_surface_states_above_valence_top_eV": 0.29, "mean_tensile_surface_stress_averaged_over_directions_N_per_m": 0.1, "outer_atoms_move_out_from_slab_middle_A": [{"Ba": 0.06}, {"Ba": 0.02}]}, "structure": {"cell": {"a": 14.012, "b": 10.871, "c": 7.07, "beta": 90.14}, "sites": [["Ba", "4e", 0, 0.0989, 0.25], ["Ba", "8f", 0.1225, 0.3705, 0.5438], ["In", "8f", 0.2037, 0.1224, 0.9158], ["P", "8f", 0.1162, 0.3253, 0.027], ["P", "8f", 0.1581, 0.0854, 0.568]], "relaxed_in": "r²SCAN+rVV10", "starting_structure": "a calculated one from the Materials Project", "slab": {"atoms": 108, "thickness_A": 21.2, "surface_cell": {"a": 8.87, "b": 17.73, "gamma": 75.6}}}, "ground_state": {"method": "r²SCAN+rVV10", "program": "dft", "energy_above_hull_meV_per_atom": 0, "magnetic_order": "none"}, "notes_on_the_results": {"notes": ["Another cut of this face, which the learned potential puts about as low or lower, wasn't calculated to the end or failed a check.", "The remaining notes are on the crystal's structure and ground state.", "Learned potentials relaxed some other structures of this formula and put them higher, and DFT didn't calculate them, so one may still be lower."]}, "run_times": {"this_property": ["The learned potential PET-OMat, first guess at the structure, which DFT may not use (18 atoms): 10 s on 4 vCPUs (AMD EPYC).", "The learned potential PET-OMat, screening and relaxations of candidate slabs, 3 runs (at most 128 atoms): from 68 s (1 face) to 8.8 min (13 faces) on 16 vCPUs (AMD EPYC), summing to 12 min.", "r²SCAN+rVV10 relaxation in a fixed cell, 8 runs (cell with vacuum): from 22 s (36 atoms, 6 k-points, 5 steps) to 2.2 min (108 atoms, 4 k-points, 5 steps) on 16 vCPUs (AMD EPYC), summing to 8.8 min.", "r²SCAN+rVV10 single point, 20 runs: from 10 s (18 atoms, 36 k-points) to 11 min (108 atoms, 28 k-points, cell with vacuum) on 16 vCPUs (AMD EPYC), summing to 30 min.", "r²SCAN+rVV10 single point, 2 runs (18 atoms): 16 s (3×3×3 k-mesh) and 23 s (32 k-points) on 4 vCPUs (AMD EPYC).", "r²SCAN+rVV10 single point with band energies, 5 runs: from 5 s (18 atoms, 36 k-points, bands at 1 k-point) to 6.2 min (108 atoms, 6 k-points, bands at 17 k-points, cell with vacuum) on 16 vCPUs (AMD EPYC), summing to 13 min.", "r²SCAN+rVV10 single point with band energies (18 atoms, 16 k-points, bands at 1 k-point): 17 s on 4 vCPUs (AMD EPYC).", "HSE06 single point with band energies (18 atoms, 36 k-points, bands at 3 k-points): 26 s on 32 vCPUs (AMD EPYC).", "HSE06 single point, 2 runs (72 atoms, 2 k-points, cell with vacuum): 18 to 47 min each on 32 vCPUs (AMD EPYC).", "HSE06 single point, 2 runs (36 atoms, 4 k-points, cell with vacuum): 8.0 to 17 min each on 16 vCPUs (AMD EPYC).", "Together these used 59 vCPU-hours.", "These runs were for 5 cuts of its faces together."]}}